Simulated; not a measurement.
{"formula": "Rb3AgMn2Br8", "space_group": "P-3m1", "property": "electric field gradients and quadrupole couplings", "method": {"name": "r²SCAN+U+rVV10 (U = 1.7 eV on Mn)", "program": "dft", "known_error": "In our tests on 74 crystals, none a known magnet or with a U, 83 quadrupole couplings lay typically 10% from the measured ones, but small ones can be far off, and in four salts with nearly degenerate d orbitals Fe's Mössbauer splittings were mostly 1.6 to 3 times too large."}, "notes": ["The gradients are for atoms at rest. Vzz is the tensor's principal value of largest size. A coupling is the size of eQVzz/h, for the isotope's tabulated quadrupole moment Q (Stone, IAEA, INDC(NDS)-0833, 2021). A site's number counts its element's sites in the structure's order.", "The gradients are those of the magnetic state, whose order, uneven filling of the orbitals or slight distortion can give a site a gradient or an asymmetry that the structure's symmetry forbids. Where it makes a site's atoms differ, the largest is given. An NQR line leaves out the hyperfine field of that order, which would split it.", "The remaining notes are on the crystal's structure and ground state.", "In our tests on five chlorides and bromides, the gap in r²SCAN with a U was up to 1.5 eV too narrow.", "r²SCAN+U+rVV10 can choose the wrong magnetic order, or give one to a crystal that really has none."], "structure": {"cell": {"a": 7.588, "c": 9.651}, "sites": [["Rb", "1a", 0, 0, 0], ["Rb", "2d", "1/3", "2/3", 0.3959], ["Ag", "1b", 0, 0, 0.5], ["Mn", "2d", "1/3", "2/3", 0.8063], ["Br", "2d", "1/3", "2/3", 0.0587], ["Br", "6i", 0.1629, 0.8371, 0.6887]], "relaxed_in": "r²SCAN+U+rVV10 (U = 1.7 eV on Mn)", "starting_structure": "a calculated one from the Alexandria database"}, "values": {"sites": {"Rb1": {"Vzz_1e21_V_per_m2": -2.75, "asymmetry": 0.0, "isotope": "87Rb", "quadrupole_coupling_size_MHz": 8.87, "highest_NQR_line_MHz": 4.43}, "Rb2": {"Vzz_1e21_V_per_m2": -2.76, "asymmetry": 0.0, "isotope": "87Rb", "quadrupole_coupling_size_MHz": 8.9, "highest_NQR_line_MHz": 4.45}, "Ag": {"Vzz_1e21_V_per_m2": -1.66, "asymmetry": 0.0}, "Mn": {"Vzz_1e21_V_per_m2": -3.49, "asymmetry": 0.0, "isotope": "55Mn", "quadrupole_coupling_size_MHz": 27.9, "highest_NQR_line_MHz": 8.36}, "Br1": {"Vzz_1e21_V_per_m2": 15.8, "asymmetry": 0.0, "Vzz_axis": "along c (towards a neighbouring Mn)", "isotope": "79Br", "quadrupole_coupling_size_MHz": 118, "highest_NQR_line_MHz": 58.9}, "Br2": {"Vzz_1e21_V_per_m2": 18.3, "asymmetry": 0.12, "Vzz_axis": "along its bonds to Ag and Mn", "isotope": "79Br", "quadrupole_coupling_size_MHz": 137, "highest_NQR_line_MHz": 68.5}}}, "ground_state": {"method": "r²SCAN+U+rVV10", "program": "dft", "energy_above_hull_meV_per_atom": 64, "magnetic_order": "antiferromagnetic"}, "notes_on_the_results": {"notes": ["By Löwdin's projections, Br1's p orbital along the axis of Vzz holds 1.80 electrons, and the two across it 1.95 each on average; Br2's p orbital along the axis of Vzz holds 1.79 electrons, and the two across it 1.94 each on average. These counts move charge from anions to cations, so they compare only between sites with like neighbours, and to about 0.03 electron. In our tests an imbalance of under 0.2 electron followed the gradient poorly."]}, "run_times": {"this_property": ["r²SCAN+U+rVV10 single point with electric field gradients (28 atoms, 72 k-points, spin-polarised): 79 s on 16 vCPUs (Intel Xeon).", "r²SCAN+U+rVV10 single point (28 atoms, 72 k-points, spin-polarised): 2.3 min on 16 vCPUs (Intel Xeon).", "Together these used 58 vCPU-minutes."]}}